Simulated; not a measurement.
{"material": "amorphous In₅₉Sn₂₃Si₁₈ oxide", "family": "amorphous oxide semiconductors", "design": {"base": "In", "second": "Sn", "second_percent": 23, "third": "Si", "third_percent": 18, "fourth": null, "fourth_percent": 0}, "nominal_atomic_percent": {"In": 21.81, "O": 63.03, "Si": 6.65, "Sn": 8.5}, "method": "One cell of this glass, which learned potentials quenched from the melt and DFT then relaxed. One cell's values scatter about the glass's. Springs kept the hot anions from pairing. So fast a quench leaves more disorder than a real glass has, and the composition may really crystallise or unmix. VASP then calculated the cells in r²SCAN+rVV10 at one k-point, without spin. A cell counts as relaxed if no force is over 0.15 eV/Å. A learned potential proposes how the ions follow a strain or a field, and directions in which it slides are pinned. That can leave one cell's modulus a fifth too high. The moduli are Voigt's averages, an upper bound. Neighbours are counted within 1.32 times the cation's usual distance to its three nearest anions, and their means are over the cations. The mean bond length averages each kind of bond's median. The formation energy is from the elements' crystals and molecules, whose runs had their own cutoff and k-meshes, with no correction. The electrons' responses are plain r²SCAN's. ε∞ is from our DFT code, by perturbation theory on a 3×3×3 mesh, with the cells as VASP had relaxed them. The ions' part of κ is VASP's, with Born charges from a finite field at one k-point. The spectrum is VASP's, of independent electrons on a 3×3×3 mesh, with the empty bands raised by HSE06's shift. Tauc's line is fitted where α is 30,000 to 200,000 per cm, and no gap is given where it ends well below the cells' lowest transitions. The index is at 633 nm, from our DFT code's ε∞, with that spectrum's dispersion.", "check_against_measurements": {"summary": "Against measurements on dense films and bulk glasses of oxides and oxynitrides, this method's mean error, and its root-mean-square error in a change, were: density 1% low and 5% (45 cases); Young's modulus 18% low and 21% (29 cases); index 1% high and 3% (34 cases); dielectric constant κ 3% low and 37% (76 cases); Tauc gap 13% low and 23% (31 cases, and 1 with no value). Over amorphous materials of all sorts, they were 1% high and 2% for 50 bond lengths, and 1% high and 13% for 53 coordination numbers. No formation energy or thermal conductivity was compared. Those cases had ε∞ from VASP's finite field at one k-point, so the index and κ with our DFT code's ε∞ haven't been compared with measurements.", "properties": {"density": {"bar": "met", "least_change_taken_as_resolved": "12%"}, "Young's modulus": {"bar": "missed, with an error in a change of 21% (23% among films), against a bar of 11% and 64% for predicting no change", "least_change_taken_as_resolved": "26%"}, "refractive index": {"bar": "missed, with an error in a change of 4.1% among films, against a bar of 3.5% and 19% for predicting no change", "least_change_taken_as_resolved": "7%"}, "dielectric constant κ": {"bar": "missed, with an error in a change of 37% (45% among films), against a bar of 15% and 90% for predicting no change", "least_change_taken_as_resolved": "57%"}, "mean bond length": {"bar": "missed, with an error in a change of 2.7% among films, against a bar of 2% and 22% for predicting no change", "least_change_taken_as_resolved": "4%"}, "mean coordination number": {"bar": "missed, with an error in a change of 13% (15% among films), against a bar of 10% and 69% for predicting no change", "least_change_taken_as_resolved": "17%"}}}, "atoms_in_the_cell": {"In": 22, "O": 63, "Si": 7, "Sn": 8}, "density_g_per_cm3": 6.201, "youngs_modulus_gpa": 94.695, "mean_coordination": 5.486, "mean_bond_length_angstrom": 2.061, "formation_energy_ev_per_atom": -2.037, "static_dielectric_constant": 14.949, "refractive_index": 2.045, "bulk_modulus_gpa": 113.285, "shear_modulus_gpa": 34.797, "electronic_dielectric_constant": 4.012, "hse06_gap_between_levels_at_gamma_ev": 2.626, "failures": [], "structure_from_the_learned_potential": {"cubic_cell_side_angstrom": 10.813, "positions_angstrom": {"In": [[0.665, 7.304, 5.58], [4.972, 0.79, 6.415], [1.127, 7.144, 10.283], [5.334, 3.414, 3.225], [4.219, 5.686, 0.695], [7.249, 6.682, 9.826], [10.266, 9.986, 8.301], [6.449, 8.757, 1.653], [10.334, 4.605, 7.949], [1.541, 0.241, 0.388], [8.903, 4.797, 4.73], [7.519, 0.586, 3.448], [5.632, 6.515, 4.095], [2.979, 6.197, 7.964], [10.443, 0.235, 5.133], [9.726, 1.965, 10.28], [10.688, 2.335, 2.729], [9.386, 6.722, 1.97], [2.85, 1.154, 3.4], [4.488, 1.597, 0.252], [1.757, 1.62, 8.068], [5.708, 4.676, 6.716]], "O": [[7.076, 2.727, 2.316], [7.861, 7.348, 5.824], [1.409, 10.396, 7.163], [8.651, 9.695, 4.507], [5.173, 6.682, 6.127], [5.991, 9.632, 10.052], [9.267, 1.518, 3.96], [6.379, 1.397, 10.169], [9.659, 7.121, 4.048], [6.259, 5.23, 8.673], [6.677, 1.432, 5.289], [6.081, 2.765, 7.561], [1.139, 1.707, 4.432], [1.616, 7.47, 3.342], [9.91, 5.996, 6.306], [6.712, 0.2, 7.805], [3.248, 1.867, 6.708], [3.543, 10.508, 0.12], [7.291, 7.687, 3.318], [10.325, 0.555, 1.008], [2.751, 2.102, 9.902], [5.587, 7.344, 0.35], [0.421, 0.737, 9.379], [0.33, 6.002, 1.145], [0.932, 6.262, 8.384], [10.669, 4.323, 3.504], [5.139, 5.337, 2.508], [8.508, 10.601, 9.695], [7.534, 4.577, 0.196], [8.827, 3.607, 6.424], [8.26, 5.083, 2.641], [10.493, 8.702, 2.061], [4.612, 7.458, 8.65], [8.919, 6.156, 8.547], [1.542, 2.169, 1.442], [9.38, 3.078, 1.217], [3.621, 3.055, 4.31], [4.978, 3.656, 10.774], [0.198, 3.599, 9.764], [2.617, 4.575, 1.731], [8.385, 2.685, 8.88], [9.532, 0.674, 6.943], [0.63, 9.328, 4.583], [3.637, 4.562, 6.975], [4.124, 9.828, 7.439], [6.557, 4.641, 4.799], [8.285, 7.794, 0.554], [3.817, 10.635, 4.71], [7.456, 8.036, 8.108], [2.926, 7.546, 0.53], [4.438, 1.744, 2.253], [1.832, 5.405, 4.939], [10.682, 8.881, 10.11], [1.842, 10.183, 2.389], [2.8, 5.259, 9.959], [4.497, 8.159, 3.49], [0.921, 3.269, 7.048], [2.411, 7.915, 6.594], [2.352, 8.833, 9.052], [5.776, 10.28, 3.004], [9.977, 8.37, 7.058], [5.898, 9.402, 5.487], [7.83, 10.313, 1.612]], "Si": [[8.007, 3.854, 1.595], [8.394, 8.121, 4.464], [6.886, 0.015, 9.417], [8.837, 7.183, 7.223], [4.904, 9.552, 4.175], [2.552, 9.279, 7.483], [0.989, 8.953, 3.026]], "Sn": [[9.373, 9.638, 0.614], [4.096, 8.709, 10.2], [1.377, 5.518, 2.938], [7.899, 1.897, 6.912], [2.391, 3.554, 5.739], [1.878, 3.683, 0.018], [6.551, 3.441, 9.532], [5.701, 8.309, 7.134]]}}, "structure_relaxed_by_dft": {"cubic_cell_side_angstrom": 10.782, "positions_angstrom": {"In": [[0.661, 7.278, 5.581], [4.952, 0.797, 6.382], [1.108, 7.11, 10.244], [5.338, 3.399, 3.226], [4.211, 5.663, 0.697], [7.22, 6.659, 9.81], [10.234, 9.952, 8.285], [6.421, 8.75, 1.636], [10.289, 4.584, 7.931], [1.539, 0.205, 0.376], [8.874, 4.763, 4.718], [7.496, 0.604, 3.427], [5.627, 6.5, 4.085], [2.98, 6.173, 7.921], [10.437, 0.25, 5.133], [9.701, 1.962, 10.254], [10.665, 2.319, 2.715], [9.343, 6.71, 1.973], [2.851, 1.161, 3.37], [4.487, 1.577, 0.25], [1.741, 1.619, 8.044], [5.68, 4.652, 6.689]], "O": [[7.074, 2.708, 2.301], [7.819, 7.348, 5.815], [1.388, 10.375, 7.119], [8.631, 9.688, 4.492], [5.149, 6.666, 6.118], [5.98, 9.59, 10.034], [9.244, 1.533, 3.968], [6.371, 1.386, 10.133], [9.639, 7.106, 4.051], [6.237, 5.214, 8.64], [6.646, 1.446, 5.256], [6.047, 2.739, 7.545], [1.149, 1.728, 4.43], [1.617, 7.445, 3.326], [9.856, 5.974, 6.291], [6.695, 0.172, 7.771], [3.226, 1.854, 6.687], [3.553, 10.46, 0.144], [7.281, 7.671, 3.292], [10.3, 0.561, 1.029], [2.767, 2.084, 9.852], [5.564, 7.318, 0.36], [0.42, 0.732, 9.36], [0.311, 5.982, 1.139], [0.928, 6.237, 8.339], [10.627, 4.308, 3.489], [5.122, 5.319, 2.508], [8.494, 10.566, 9.666], [7.511, 4.571, 0.189], [8.795, 3.589, 6.413], [8.224, 5.075, 2.642], [10.453, 8.68, 2.066], [4.597, 7.444, 8.625], [8.889, 6.134, 8.539], [1.569, 2.143, 1.432], [9.375, 3.092, 1.207], [3.625, 3.048, 4.298], [4.966, 3.639, 10.754], [0.213, 3.584, 9.738], [2.603, 4.562, 1.727], [8.363, 2.68, 8.856], [9.499, 0.665, 6.931], [0.633, 9.302, 4.581], [3.614, 4.531, 6.935], [4.115, 9.818, 7.422], [6.556, 4.622, 4.785], [8.256, 7.786, 0.55], [3.784, 10.605, 4.698], [7.438, 8.014, 8.096], [2.899, 7.516, 0.526], [4.457, 1.735, 2.246], [1.811, 5.386, 4.929], [10.67, 8.867, 10.098], [1.84, 10.158, 2.382], [2.816, 5.234, 9.913], [4.473, 8.126, 3.477], [0.89, 3.248, 7.024], [2.414, 7.899, 6.568], [2.334, 8.841, 9.026], [5.751, 10.252, 2.993], [9.95, 8.342, 7.043], [5.881, 9.379, 5.462], [7.798, 10.313, 1.597]], "Si": [[7.993, 3.849, 1.587], [8.372, 8.112, 4.455], [6.873, 0.0, 9.386], [8.804, 7.158, 7.209], [4.873, 9.524, 4.159], [2.542, 9.269, 7.453], [0.99, 8.926, 3.025]], "Sn": [[9.345, 9.618, 0.623], [4.077, 8.674, 10.172], [1.361, 5.505, 2.928], [7.872, 1.882, 6.887], [2.359, 3.522, 5.705], [1.901, 3.661, 0.007], [6.529, 3.428, 9.499], [5.691, 8.299, 7.116]]}}, "run_times": ["r²SCAN response to a field in our DFT code, 4 runs (100 to 103 atoms): 27 to 34 s each on one H100."]}